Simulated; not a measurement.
{"formula": "Dy2Be2GeO7", "space_group": "P-42_1m", "property": "quasiparticle band gap", "method": {"name": "G₀W₀ from r²SCAN, without phonons or spin–orbit coupling", "program": "our DFT code", "known_error": "In our tests on five crystals with 4f electrons in the core, to which it gave 4 to 7 eV, G₀W₀ from r²SCAN lay 0.4 to 2.2 eV above the measured gap, mostly an edge of absorption, which real 4f levels can lower."}, "notes": ["The 4f electrons of Dy are held in the core, so this is the gap between the other bands, and any 4f level inside it is missed. There is no harder PAW file with that core, so every run has the usual one for Dy.", "Excitons absorb light below this gap: by some tens of meV in a covalent semiconductor, by up to several tenths of an eV in an oxide, and by 1 to 4 eV where molecular ions or separate groups, such as NO₂⁻ or VO₄³⁻, hold them.", "Our DFT code gives the quasiparticle levels, and our own scripts extrapolate them in plane waves and k-points and interpolate them onto a denser mesh of k-points.", "The remaining notes are on the crystal's structure and ground state.", "Dy is calculated as trivalent, with its 4f electrons held in the core, so their moment and levels are left out. Its PAW file is pslibrary's, regenerated with an added f projector that was set by agreement with VASP."], "caution": "Some of these results are doubtful; see the notes after them.", "values": {"band_gap_eV": 7.31, "gap_type": "indirect, but nearly direct", "valence_top_at": "Z", "conduction_bottom_at": "Γ", "least_direct_gap_eV": 7.32, "least_direct_gap_at": "Γ", "numerical_error_eV": 0.08, "quasiparticle_weight_at_valence_top": 0.79, "quasiparticle_weight_at_conduction_bottom": 0.85, "gap_between_the_same_states_in_r²SCAN_eV": 5.31, "gap_between_the_same_states_with_bare_exchange_eV": 15.1}, "structure": {"cell": {"a": 7.382, "c": 4.777}, "sites": [["Dy", "4e", 0.1582, 0.6582, 0.4945], ["Be", "4e", 0.3648, 0.8648, 0.0479], ["Ge", "2a", 0, 0, 0], ["O", "2c", 0, 0.5, 0.8145], ["O", "4e", 0.3578, 0.8578, 0.7177], ["O", "8f", 0.0811, 0.1712, 0.7832]], "relaxed_in": "r²SCAN", "starting_structure": "a measured one from the Crystallography Open Database"}, "ground_state": {"method": "r²SCAN", "program": "our DFT code", "energy_above_hull_meV_per_atom": 0, "band_gap_eV": 5.29, "magnetic_order_without_4f_moments": "none"}, "notes_on_the_results": {"notes": ["Other k-points, in another valley or along a flat band, lie so near an edge in energy that whether the gap is direct is too close to tell. Taken at face value, the valence band is 0.01 eV lower at Γ than at Z.", "In r²SCAN the valence-band top is at Γ, where G₀W₀'s band is too near its own top to tell which is higher.", "On 16 k-points, with the screening and the empty bands cut off at 100 eV, G₀W₀'s gap is an unconverged 6.87 eV. Extrapolating the mesh, from 8 and 16 points, changes that by −0.01 eV. Extrapolating the basis, by runs with harder PAW files and cutoffs of up to 260 eV on a coarser mesh, and by a remainder that is fitted to higher cutoffs in small cells, changes it by +0.44 eV. The numerical error is about ±0.08 eV, mostly from the basis."]}, "run_times": {"this_property": ["Our DFT code, G₀W₀@r²SCAN quasiparticle energies with their ground state, 5 runs (24 atoms): from 13 s (2 k-points, 673 bands, 100 eV screening cutoff) to 1.7 min (16 k-points, 673 bands, 100 eV screening cutoff) on 4 vCPUs (Intel Xeon), summing to 4.5 min.", "Our DFT code, G₀W₀@r²SCAN quasiparticle energies with their ground state (24 atoms, 2 k-points, 2,564 bands, 260 eV screening cutoff): 74 s on 16 vCPUs (AMD EPYC).", "Our DFT code, r²SCAN single point with band energies (24 atoms, 45 k-points, bands at 2 k-points): 12 s on 4 vCPUs (Intel Xeon).", "Together these used 38 vCPU-minutes."]}}